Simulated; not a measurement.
{"formula": "CoPSe", "space_group": "Pbca", "property": "point defect", "of": {"defect": "interstitial H"}, "method": {"name": "r²SCAN supercell at one k-point, searched from several starting structures in PBEsol, corrected for its size, and set against HSE06's band edges", "program": "VASP 6.6.1, with our DFT code for the band edges and the permittivity, and pydefect 0.10.1 for the correction", "known_error": "Hydrogen's levels were 0.07 eV from measured ones on average in eight semiconductors; formation energies were 0.5 eV off for Schottky and Frenkel pairs, nearly all in halides, and a like calculation of neutral oxygen vacancies was 0.8 eV off."}, "notes": ["Charges from +1 to −1 were calculated, in a supercell of 96 atoms whose images lie 11.3 Å apart. There, at one mean-value k-point, away from Γ, VASP relaxed twelve defect structures with PBEsol, and then, with r²SCAN, the best at each charge that the defect held. A relaxation stops, often at its first step in the second functional, once it is predicted to gain under 4 meV more in the first or 8 meV in the second, and that gain is counted. One that runs out of steps may have up to 50 meV left. The size correction (after Kumagai and Oba) uses a static permittivity of 22 to 23 by axis.", "This method can miss carriers that trap themselves on low-spin Co in its oxides, so it may miss one on Co here, and a shallow level may in truth be deep.", "H₂ is taken as no richer than at 1000 K and 1 bar, and all else is at 0 K.", "Only its likeliest places were calculated, so a lower one may have been missed. Only the nearest neighbours are listed, so longer bonds may be left out. HSE06 may make the gap of a non-magnetic compound of Co far too wide, as it does pyrite's by over 1 eV, so levels may lie nearer one edge or both than is given. The edges' error also passes into the formation energies of charged states, and of those with a shallow or localised carrier."], "values": {"host_band_gap_eV": 1.47, "stable_charges": [1, 0], "transition_levels": [{"charges": "+1/0", "above_valence_band_eV": 1.43, "below_conduction_band_eV": 0.04, "kind": "shallow donor"}], "formation_energy_with_fermi_level_at_valence_band_top_eV": {"+1": 0.94, "0": 2.37, "-1": 4.17}, "formation_energy_with_fermi_level_in_mid_gap_eV": 1.68, "growth_for_these_energies": {"favours_the_defect": "most", "chemical_potentials_from_elements_at_0_K_eV": {"H": -0.71}, "in_equilibrium_with": ["H₂ gas at 1000 K and 1 bar"]}}, "structure": {"cell": {"a": 5.577, "b": 5.659, "c": 11.191}, "sites": [["Co", "8c", 0.0135, 0.1787, 0.1198], ["P", "8c", 0.1264, 0.6807, 0.5648], ["Se", "8c", 0.1184, 0.0703, 0.3237]], "relaxed_in": "r²SCAN", "starting_structure": "a calculated one from the Materials Project"}, "ground_state": {"method": "r²SCAN", "program": "our DFT code", "energy_above_hull_meV_per_atom": 0, "magnetic_order": "none"}, "notes_on_the_results": {"notes": ["Aligned by the mean electrostatic potential, HSE06's valence-band top lies 0.32 eV below r²SCAN's, and its conduction-band bottom 0.32 eV above r²SCAN's, whose gap is 0.83 eV with the supercell's settings. Unless it is said below, a deep level stays put while those edges move, so its depth changes by that edge's shift.", "The level (+1/0) is shallow: no deeper state of its electron was found by a search that began in PBEsol, and a hydrogen-like model with a calculated band mass of 1.4 free-electron masses binds it by roughly 0.039 eV. No negative state was found to be stable in the gap (though the crossing (+1/−1) lies only 0.15 eV inside the conduction band).", "At a charge of +1, it has 1 Co at 1.49 Å and 1 P at 1.57 Å.", "At a charge of −1 it or the atoms near it can rearrange, but the best such structure that was found misses being stable by 0.33 eV where it comes nearest: it has 1 Co at 1.55 Å and 1 P at 1.64 Å.", "The remaining notes are on the crystal's structure and ground state.", "At its size, the gap in r²SCAN is typically 20 to 40% too narrow, by our tests, and can be under half the real one."]}, "run_times": {"this_property": ["Our DFT code, r²SCAN single point (24 atoms, 24 k-points): 16 s on 4 vCPUs (Intel Xeon).", "Our DFT code, HSE06 single point with band energies (24 atoms, 75 k-points, bands at 6 k-points): 9.3 min on 32 vCPUs (Intel Xeon).", "Our DFT code, r²SCAN single point with band energies (24 atoms, 64 k-points, bands at 4 k-points): 47 s on 4 vCPUs (Intel Xeon).", "Our DFT code, r²SCAN DFPT Γ-point phonons, permittivity and Born charges with their ground state (24 atoms, 64 k-points, further k-points of its own for the field's response): 4.0 min on 16 vCPUs (Intel Xeon).", "pydefect, finite-size charge corrections, 12 runs: 2 s each on 4 vCPUs (AMD EPYC), summing to 24 s.", "Its runs, timed or not, include those on the perfect crystal, and any on an element, but not those behind its hull of competing phases."]}}